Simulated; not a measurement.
{"formula": "TiNi5Zn4", "space_group": "P4/mmm", "property": "magnetic moments under pressure", "method": {"name": "r²SCAN, from cells of slightly less and more volume with the shape and atoms relaxed, at 0 K", "program": "dft", "known_error": "In our tests of r²SCAN on three strongly magnetic metals, the net moment's fall with pressure was within 12% of the measured one in two of them, but three times too small in YFe₂, and in 29 crystals whose d ln m/d ln V was 1 or more, another meta-GGA found no magnetic order in half, and typically differed by a factor of two in the rest."}, "caution": "The crystal's structure or ground state is in some doubt; see the notes after the results.", "values": {"log_moment_slope_with_log_volume": 0.99, "hydrostatic_bulk_modulus_GPa": 169}, "structure": {"cell": {"a": 2.717, "c": 16.099}, "sites": [["Ti", "1a", 0, 0, 0], ["Ni", "1d", 0.5, 0.5, 0.5], ["Ni", "2h", 0.5, 0.5, 0.1084], ["Ni", "2h", 0.5, 0.5, 0.3047], ["Zn", "2g", 0, 0, 0.2074], ["Zn", "2g", 0, 0, 0.4026]], "relaxed_in": "r²SCAN", "starting_structure": "a calculated one from the Alexandria database"}, "ground_state": {"method": "r²SCAN", "program": "dft", "energy_above_hull_meV_per_atom": 42, "magnetic_order": "antiferromagnetic", "kind_of_order_is_decided_in_this_method": false}, "notes_on_the_results": {"notes": ["With 2% less and more volume (steps of 0.02 in ln V), and the shape and atoms relaxed, in the same magnetic order, the pressure changes by +3.53 and −3.21 GPa, which is a bulk modulus of 169 GPa. Each 1% of volume changes a by 0.36% and c by 0.28%.", "The integral of the spin density's size, which is 0.07 μB per atom, changes by −2.02% when squeezed and by +1.93% when stretched, so d ln m/d ln V is 0.99.", "The remaining notes are on the crystal's structure and ground state.", "The magnetic order is undecided, since the lowest states are too close to rank with confidence. DFT often gives a metal weak moments that the real one lacks, so this one's may not be real."]}, "run_times": {"this_property": ["r²SCAN relaxation in a fixed cell, 7 runs (20 atoms, 392 k-points, spin-polarised): from 36 s (1 step) to 62 s (3 steps) on 16 vCPUs, summing to 5.5 min."]}}